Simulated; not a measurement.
{"formula": "Tl3CuO2", "space_group": "Pnnm", "property": "refractive index and optical absorption", "method": {"name": "r²SCAN+rVV10 by independent particles, moved to HSE06's gap, without excitons, local fields, phonons or spin–orbit coupling", "program": "dft"}, "notes": ["The remaining notes are on the crystal's structure and ground state.", "r²SCAN binds monovalent Cu in oxides too weakly against divalent Cu and the metal, by about 0.1 eV for each Cu atom in our test against measurement. So it makes Cu₂O unstable against CuO and Cu, though the real one is stable.", "r²SCAN+rVV10 puts Cu's and Ag's filled d levels too high, so such a compound's gap is typically 0.8 to 1.5 eV too narrow, and can close.", "With spin–orbit coupling a gap in r²SCAN+rVV10 is usually too narrow, so it needn't be nearer the real one than the gap without."], "caution": "Some of these results are doubtful; see the notes after them.", "structure": {"cell": {"a": 6.43, "b": 11.382, "c": 3.511}, "sites": [["Tl", "2a", 0, 0, 0], ["Tl", "4g", 0.348, 0.2382, 0], ["Cu", "2c", 0, 0.5, 0], ["O", "4g", 0.2107, 0.6032, 0]], "relaxed_in": "r²SCAN+rVV10", "starting_structure": "a calculated one from the Alexandria database"}, "values": {"refractive_index_at_589_nm": null, "onset_of_direct_absorption_at_1_per_μm_eV": null}, "ground_state": {"method": "r²SCAN+rVV10", "program": "dft", "energy_above_hull_meV_per_atom": 104, "magnetic_order": "none"}, "notes_on_the_results": {"notes": ["The unshifted direct gap is under 0.15 eV. The dipoles grow as one over that gap, and a shift doesn't shrink them, so the absorption near the edge can be far too high. So none of the figures in these notes is given as a value.", "Optical spectrum by independent particles, in the DFT code with r²SCAN+rVV10, without excitons, local fields, phonons or spin–orbit coupling. Every transition is moved up by 0.57 eV, which makes the least direct gap 0.72 eV, as in HSE06. The band gap in HSE06 is 0.67 eV, and without phonons nothing is absorbed between the two.", "The transition across r²SCAN+rVV10's least direct gap, at Γ, is weak: its Kane energy 2|p|²/m is 0.06 eV, as a mean over polarisations (0.00 along a, 0.18 along b and 0.00 along c). The first one at that point whose mean Kane energy is 1 eV or more lies 0.96 eV higher.", "Averaged over polarisations, absorption reaches 1 per μm (10⁴ cm⁻¹) at 0.90 eV, which is 0.24 eV above the band gap of 0.67 eV, and 10 per μm at 1.72 eV. At 589 nm (2.10 eV) it is 19 per μm.", "Some polarisation reaches 1 per μm at 0.73 eV, and at 0.98 eV all of them do, a spread of 0.25 eV. By axis, it is first reached at 0.98 eV along a, 0.73 eV along b and 0.90 eV along c. In between, the strongest absorption falls back to 1.2 per μm, at 0.90 eV.", "Up to 8 eV, the mean ε₂, smoothed by 0.1 eV, has peaks of 10 at 3.0 eV and 8.7 at 4.3 eV.", "With the ions held, the mean permittivity is 9.96 in the static limit, for a long-wave index of 3.16 and a birefringence of 0.530. At 589 nm the mean refractive index is 3.50 (3.22 along a, 3.49 along b and 3.80 along c), with a birefringence of 0.575. That photon's energy lies above the direct gap, so the index there is the real part of a complex one, and can change fast with the wavelength. The mean index doesn't rise from 656 nm to 486, where it is 3.50 and 3.36, so it has no Abbe number.", "Sunlight (AM1.5G) offers 61.1 mA/cm² above the band gap of 0.67 eV, of which a film 500 nm thick on a mirror, with no reflection at its front, absorbs 54.4 by direct transitions. With only the radiative loss of a perfect absorber with that gap, the film's efficiency would be 19.5%.", "The shift exceeds the gap that it corrects, so the strength of the absorption near the edge is uncertain. Local fields would lower the index and the absorption most for light polarised perpendicular to its layers. With Tl, spin–orbit coupling could lower the edge by anything from almost nothing to about 1.2 eV, and no value from this spectrum is corrected for that. If p, d or f levels of Tl form a band edge, spin–orbit coupling mixes them, which can brighten a weak or forbidden transition, though not one that parity forbids, and can shrink the spread between polarisations."], "on_the_method": {"known_error": "Our tests don't cover a spectrum that fails its checks."}}, "run_times": {"this_property": ["HSE06 single point with band energies, 2 runs (12 atoms, 64 k-points): 53 s (bands at 2 k-points) and 66 s (bands at 4 k-points) on 16 vCPUs (Intel Xeon).", "HSE06 single point (12 atoms, 64 k-points): 38 s on 16 vCPUs (Intel Xeon).", "r²SCAN+rVV10 single point with independent-particle optics (12 atoms, 150 k-points, 119 bands, k·p interpolation between the k-points): 70 s on 4 vCPUs (Intel Xeon).", "r²SCAN+rVV10 single point with independent-particle optics (12 atoms, 150 k-points, 1 k-point for the optics, 16 empty bands): 37 s on 4 vCPUs (Intel Xeon).", "Together these used 49 vCPU-minutes."]}}